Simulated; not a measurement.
{"formula": "Sr2Pt5Cu5", "space_group": "Pmmm", "property": "relaxed structure and formation energy", "method": {"name": "r²SCAN", "program": "our DFT code", "known_error": "On alloys and other crystals with few anions or none in our tests, it missed measured formation enthalpies by 0.05 eV per atom and volumes by 1.5% on average. Its competing phases and elements may have used any of our builds. Put on one zero, their energies agreed within 0.13 meV per atom in nine of ten, but about one magnetic run in fifty ended in another state."}, "notes": ["A learned potential took the relaxation's first steps, and DFT finished it. No distortion of lower symmetry was looked for, except any that an order of spins or orbitals brings, so the crystal may be unstable against one.", "The values with spin–orbit coupling rest on a further run, with no atom moved. All the others leave it out. In our tests on six compounds, our DFT code and VASP differed by 0.01 eV per atom on average in the coupling's effect on the formation energy.", "The hull is built from a list of measured and predicted phases of these elements, in the same method. Most of those were relaxed by a learned potential and then loosely by DFT, which in a few left the potential's cell as it was.", "In our tests the cohesive energies of 22 transition metals missed by 0.4 eV per atom on average, and a compound carries its elements' errors in proportion.", "The states at the Fermi level are averaged over about 0.1 eV.", "A label such as Sr1 counts that element's sites, in the structure's order.", "The formation energy is relative to fcc Sr (ferromagnetic in r²SCAN, unlike the real metal; the moments lower that metal by about 8 meV per Sr atom), fcc Pt and fcc Cu.", "Our list of phases has no other structure of this formula, so none was compared."], "values": {"formation_energy_eV_per_atom": -0.535, "energy_above_hull_meV_per_atom": 0, "cohesive_energy_eV_per_atom": 4.82, "band_gap_eV": 0.0, "states_at_fermi_level_per_eV_per_atom": 0.34, "unenhanced_sommerfeld_coefficient_mJ_per_K2_per_mol_of_atoms": 0.79, "density_g_per_cm3": 11.94, "volume_Å3_per_atom": 17.02, "magnetic_order": "none", "formation_energy_with_spin_orbit_eV_per_atom": -0.516, "band_gap_with_spin_orbit_eV": 0.0, "states_at_fermi_level_with_spin_orbit_per_eV_per_atom": 0.37, "dimensions_of_bonding": 3, "is_polar": false, "nearest_neighbours_Å": {"Cu–Cu": 2.5, "Pt–Cu": 2.56, "Sr–Cu": 3.03}, "neighbours": {"Sr1": "10 Cu (2 at 3.03, 4 at 3.10 and 4 at 3.42 Å) and 8 Pt at 3.32 Å", "Sr2": "6 Cu (2 at 3.13 and 4 at 3.15 Å) and 12 Pt (8 at 3.39 and 4 at 3.42 Å)", "Pt1": "4 Cu at 2.56 Å, 4 Pt at 2.72 Å and 4 Sr at 3.42 Å [icosahedron]", "Pt2": "5 Cu (2 at 2.57, 2 at 2.59 and 1 at 2.60 Å), 3 Pt (2 at 2.72 and 1 at 2.76 Å) and 4 Sr (2 at 3.32 and 2 at 3.39 Å) [icosahedron]", "Cu1": "4 Cu at 2.50 Å, 4 Pt at 2.60 Å and 4 Sr at 3.42 Å [icosahedron]", "Cu2": "6 Pt (2 at 2.56 and 4 at 2.59 Å), 3 Sr (1 at 3.03 and 2 at 3.15 Å) and 3 Cu (1 at 3.09 and 2 at 3.16 Å)", "Cu3": "5 Cu (2 at 2.50, 1 at 2.89 and 2 at 3.16 Å), 4 Pt at 2.57 Å and 3 Sr (2 at 3.10 and 1 at 3.13 Å)"}, "lowest_mixture_of_other_formulas": [{"formula": "PtCu7", "space_group": "Fm-3m", "share_of_atoms": 0.4, "formation_energy_eV_per_atom": -0.088, "structure_is_from": "Alexandria"}, {"formula": "SrPt2", "space_group": "Fd-3m", "share_of_atoms": 0.4, "formation_energy_eV_per_atom": -0.946, "structure_is_from": "the Materials Project"}, {"formula": "SrPt3Cu2", "space_group": "P6/mmm", "share_of_atoms": 0.2, "formation_energy_eV_per_atom": -0.587, "structure_is_from": "OQMD"}], "energy_above_that_mixture_meV_per_atom": -4}, "structure": {"cell": {"a": 4.079, "b": 5.48, "c": 9.139}, "sites": [["Sr", "1a", 0, 0, 0], ["Sr", "1g", 0, 0.5, 0.5], ["Pt", "1d", 0.5, 0, 0.5], ["Pt", "4v", 0.5, 0.2523, 0.2432], ["Cu", "1f", 0.5, 0.5, 0], ["Cu", "2q", 0, 0, 0.331], ["Cu", "2r", 0, 0.5, 0.158]], "relaxed_in": "r²SCAN", "before_relaxation": {"source": "a calculated one from the Alexandria database", "space_group": "Pmmm", "cell": {"a": 4.123, "b": 5.542, "c": 9.235}, "sites": [["Sr", "1a", 0, 0, 0], ["Sr", "1g", 0, 0.5, 0.5], ["Pt", "1d", 0.5, 0, 0.5], ["Pt", "4v", 0.5, 0.2524, 0.2437], ["Cu", "1f", 0.5, 0.5, 0], ["Cu", "2q", 0, 0, 0.3309], ["Cu", "2r", 0, 0.5, 0.16]]}}, "notes_on_the_results": {"notes": ["The relaxed crystal is itself among the listed phases, one from Alexandria.", "No lower state came from starting with parallel spins."]}, "run_times": {"relaxation_and_ground_state": ["The learned potential PET-MAD, first guess at the structure, which DFT may not use (12 atoms): 15 s on 4 vCPUs (AMD EPYC).", "Our DFT code, r²SCAN single point, 5 runs (12 atoms): from 7 s (150 k-points, light settings) to 19 s (432 k-points) on 4 vCPUs (AMD EPYC), summing to 63 s.", "Our DFT code, r²SCAN relaxation, 2 runs (12 atoms): 11 s (180 k-points, 5 steps) and 23 s (432 k-points, 4 steps) on 16 vCPUs (Intel Xeon).", "Our DFT code, r²SCAN single point with band energies (12 atoms, 210 k-points, bands at 210 k-points): 37 s on 16 vCPUs (Intel Xeon).", "Our DFT code, r²SCAN single point with density of states (12 atoms, 108 k-points, 864-point k-mesh for the density of states): 16 s on 16 vCPUs (Intel Xeon).", "Our DFT code, r²SCAN+SOC single point with density of states (12 atoms, 108 k-points, 864-point k-mesh for the density of states): 83 s on 16 vCPUs (AMD EPYC).", "Together these used 51 vCPU-minutes."]}}